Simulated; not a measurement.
{"formula": "CaCuAl6", "space_group": "P4/mmm", "property": "orbital make-up of the electronic states", "method": {"name": "r²SCAN, with Löwdin's projections of the states", "program": "our DFT code", "known_error": "In our tests on 61 crystals, our DFT code and VASP agreed within 0.05 eV on a centre and 1 point on a share nine times in ten, but another choice of orbitals often changes a share by 10 to 60% of itself, and typically moves a centre by 0.1 eV, or by 0.3 for an early metal's d and 0.7 for a metal's p."}, "notes": ["Our DFT code projects the states on free atoms' orbitals, made orthogonal by Löwdin's method, and our own script averages over energy, so counts and shares are approximate.", "A shell's centre is the mean energy of the middle 80% of its filled states, over all its element's atoms, and its marks are the means around their 10% and 90% points. Its count includes its share of the bonds, so a formally empty shell has one too.", "Energies are from the Fermi level, and states are counted down to −12 eV, or −17 for Al 3p. A shell may have gaps between its marks, so its centre is a mean and needn't be a level. Weight in a distant band can pull a mark far out, and the centre too.", "Densities of states are of both spins, and are converged to about 5%, except beside narrow peaks and in dips. Those at the Fermi level are averaged over about 0.1 eV, so beside a steep edge they take in its tail.", "The rest of the states lies in shells that aren't named, such as most elements' outer s, or in no orbital, as between the atoms. Most metals' empty p shells aren't projected on, so their neighbours' counts and shares take in part of that weight.", "The empty d shell of Ca is projected on for the shares, and not for the counts.", "The d shell of Ca is wide enough to take in part of the neighbours' states, so its weight at the Fermi level can be too high."], "values": {"filled_shells": {"Cu 3d": {"electrons_per_atom": 9.7, "centre_eV": -4.47, "lower_mark_eV": -5.2, "upper_mark_eV": -3.5}, "Al 3p": {"electrons_per_atom": 2.4, "centre_eV": -3.44, "lower_mark_eV": -7.5, "upper_mark_eV": -0.8}}, "states_at_the_fermi_level_per_eV_per_atom": 0.18, "mean_states_per_eV_per_atom_in_ranges_from_the_fermi_level": {"−1.5 to 0 eV": 0.3, "−0.3 to 0 eV": 0.22, "0 to 0.3 eV": 0.18, "0 to 1.5 eV": 0.38}, "shares_at_the_fermi_level_percent": {"Al 3p": 66, "Ca 3d": 10, "Cu 3d": 2, "the rest": 21}, "states_at_the_fermi_level_per_eV_per_atom_of_its_element": {"Ca 3d": 0.15, "Cu 3d": 0.031, "Al 3p": 0.16}}, "structure": {"cell": {"a": 4.177, "c": 8.58}, "sites": [["Ca", "1a", 0, 0, 0], ["Cu", "1b", 0, 0, 0.5], ["Al", "2h", 0.5, 0.5, 0.1491], ["Al", "4i", 0, 0.5, 0.3365]], "relaxed_in": "r²SCAN", "starting_structure": "a calculated one from the Alexandria database"}, "ground_state": {"method": "r²SCAN", "program": "our DFT code", "energy_above_hull_meV_per_atom": 14, "magnetic_order": "none"}, "notes_on_the_results": {"notes": ["Within 1.5 eV of the Fermi level the density of states, per eV and atom and averaged over about 0.1 eV, is highest (0.62) at +1.25 eV. Within 1.5 eV of the Fermi level it is lowest (0.18) at +0.10 eV."]}, "run_times": {"this_property": ["Our DFT code, r²SCAN single point with density of states, 2 runs (8 atoms, 324 k-points, 2,048-point k-mesh for the density of states): 7 s each on 16 vCPUs (AMD EPYC).", "Of these, the runs added for the analysis of the shells (methods run: r²SCAN) used 1.9 vCPU-minutes.", "Of these, the runs added for the analysis of the Fermi level (methods run: r²SCAN) used 1.9 vCPU-minutes.", "A calculation may also rest on runs that weren't added for it."]}}